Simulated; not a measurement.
{"formula": "NbAlB4", "space_group": "P6/mmm", "property": "optical response and colour of a metal", "method": {"name": "r²SCAN", "program": "dft", "known_error": "In our tests on 21 metals, its reflectance near 633 nm missed the measured one by 4 percentage points in the median, but by 19 to 28 in copper, TiN and AuAl₂, and in an earlier test by 38 in VN."}, "notes": ["The spectrum is that of independent particles, without local fields or spin–orbit coupling. The free electrons' damping isn't calculated, but taken as 0.1 eV. The transitions between bands are smeared by 0.1 eV, and their lifetimes, which would smooth peaks and dips, are left out.", "A reflectance is a flat surface's at normal incidence, and the colour is that of its mirror reflection in daylight. They and ε are means over polarisations. The film is free-standing and has that mean ε, and the sunlight is AM1.5G. The sphere is far smaller than the wavelength, and a value for a range is a mean over photon energy.", "The lowest plasmon is taken as the first energy at which ε₁ rises through zero with an ε₂ under 2, or under 5 if that zero is sharp."], "values": {"unscreened_plasma_energy_of_free_electrons_eV": 4.7, "least_unscreened_plasma_energy_over_polarisations_eV": 4.06, "polarisation_of_plasmon_and_onset": "across c", "lowest_plasmon_eV": null, "interband_onset_eV": null, "reflectance_percent": {"450 nm": 51, "550 nm": 51, "633 nm": 54, "650 nm": 54}, "permittivity_at_633_nm": {"ε1": 6.1, "ε2": 25}, "interband_ε2": {"0.5 eV": 15, "0.75 eV": 20, "1 eV": 28, "1.25 eV": 27, "1.5 eV": 24, "2 eV": 24, "3 eV": 21, "5 eV": 10}, "colour_CIELAB": {"L*": 77, "a*": 2, "b*": 1, "C*": 2}, "sunlight_absorbed_by_an_opaque_piece_percent": 45, "daylight_through_a_10_nm_film_percent": 20, "width_of_hyperbolic_range_eV": 0.0, "absorption_of_a_small_sphere_in_water_um2_per_um3": {"400 to 700 nm": 11, "700 to 1350 nm": 4.6}, "mean_interband_ε2_from_800_to_2500_nm": 24}, "structure": {"cell": {"a": 2.999, "c": 6.824}, "sites": [["Nb", "1a", 0, 0, 0], ["Al", "1b", 0, 0, 0.5], ["B", "4h", "1/3", "2/3", 0.2621]], "relaxed_in": "r²SCAN", "starting_structure": "a calculated one, made by putting other elements into a structure from the Materials Project or the Crystallography Open Database and relaxing it with the learned potential PET-OMat"}, "ground_state": {"method": "r²SCAN", "program": "dft", "energy_above_hull_meV_per_atom": 22, "magnetic_order": "none"}, "notes_on_the_results": {"notes": ["The free electrons' plasma energy is 4.70 eV (5.0 across c and 4.1 along c). The plasmon is given for light polarised across c, where the crystal conducts best. That polarisation's ε₁ first rises through zero at 0.83 eV, but with an ε₂ of 23 that is too damped to count as a plasmon. That polarisation has no plasmon up to 22 eV.", "Up to 8 eV, the mean ε₂ of the transitions between bands has a local peak of 29 at 1.1 eV. For light polarised across c, the ε₂ of the transitions between bands is already over 1 at 0.3 eV, the lowest energy that is looked at, so no onset is given.", "The absorption of a small sphere of it in water has no strong, clear peak between 0.5 and 5 eV, but rises to 36 μm² per μm³ by 5 eV. The sphere's plasmon needs ε₁ near −3.5 and a small ε₂.", "From 2.89 eV to 4.24 eV, ε₁ is negative for one polarisation and positive for another, and that is the widest of several such stretches. But to count as hyperbolic it has to be larger in size than ε₂ in both, and no such range is 0.05 eV wide. Within that stretch it comes nearest at 3.20 eV, where ε is 4.0 + 16i across c and −13 + 18i along c."]}, "run_times": {"this_property": ["r²SCAN single point with independent-particle optics (6 atoms, 1,575 k-points, 40 bands, k·p interpolation between the k-points): 33 s on 4 vCPUs (AMD EPYC)."]}}